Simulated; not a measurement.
{"fragment": "Ni(cyclo[C(CHCH3)CHCHCHCH])", "formula": "NiC7H8", "face": "δ-Ni₂Si(100)", "about": "Part of a network of reactions for the thermal atomic layer deposition of Ni2Si on itself. The slab was cut from the crystal at rev-vdW-DF2's lattice (a = 5.016, b = 3.715, c = 7.040 Å), and is 6.9 Å thick, with its lowest 44% of atoms held and Ni outermost. In rev-vdW-DF2 it had the lowest surface energy, by only 1 to 3%, of 57 endings of 9 low-index faces that aren't polar, each in its smallest cell, at chemical potentials midway between those of the film's equilibria with its two neighbouring solids. In rev-vdW-DF2's tests of this slab with Cl, CO and an adatom, a finer k-mesh than the energies' moved an energy of adsorption by up to 0.007 eV (0.5%), a wider cell (where the site was the same) by 0.009 eV (0.7%), and more held layers by 0.07 eV (5.0%), where the percentages are of those energies' mean size. The film is taken to be this form of the crystal, though it may grow in another, or be amorphous.", "method": "Plane-wave PAW DFT. rev-vdW-DF2 made the structures and vibrations, from starts that learned potentials proposed, and r²SCAN+rVV10, optB88-vdW and RPBE are single points on those structures. optB88-vdW is close kin to rev-vdW-DF2, so their agreement shows little, and RPBE has no dispersion, so it binds large fragments too weakly. A star marks what is adsorbed. Each fragment is alone in its cell on a clean face, where a film that grows is crowded and rough. Energies are electronic, with no zero-point energy unless they say so. The slab is Ni48Si24, with its lowest 32 atoms held, in a cell of 1.05 nm² by 25 Å, with a dipole correction. Its k-mesh is 2×2 shifted for structures and 3×3 for energies, which are extrapolated from a Gaussian smearing of 0.2 eV. Each energy had a search for lower electronic states. rev-vdW-DF2's also tested for a magnet, and the other methods have spin only where it found one. Free molecules and solids were relaxed in rev-vdW-DF2 too, in cells and meshes of their own, and each method has one cutoff for them and the slab. Atoms count as bonded within 1.22 times the sum of their covalent radii plus 0.1 Å, and hollows of different stacking aren't told apart. Wavenumbers are with the slab held still, so by the reduced mass the stretch of a bond to one of its atoms is too low, by up to about half where that atom is much the lighter.", "search": "The learned potential PET-MAD relaxed 112 starts, which were made by docking it at random sites. It then tried 96 changes to the lowest. Another learned potential relaxed 144 more starts. DFT relaxed 4 of the proposed structures.", "known_errors": ["Against 9 binding energies of H, O and small molecules on Ru, Rh and Ir, derived from measurements, the mean absolute error was 0.33 eV (29% of the mean size) in rev-vdW-DF2, 0.49 (43%) in r²SCAN+rVV10, 0.33 (29%) in optB88-vdW and 0.29 (25%) in RPBE. In rev-vdW-DF2, all of them were too strong. RPBE's error is mostly that of NH₃ and two alkanes, which it binds too weakly or not at all. In rev-vdW-DF2, 7 differences between them of over 0.2 eV (0.61 on average) were 25% off, and 100% had the right sign. So rev-vdW-DF2 missed our pass mark (0.2 eV and 25%, with differences under 50% off and 85% right in sign). Trends between faces are barely tested. No measured case had a halogen, a precursor or a large ligand, or was on Mo or a compound.", "In all 26 whole reactions that were checked against tabulated enthalpies (of metal halides, carbonyls and RuO₄), all four methods put the way from the gaseous precursor to the film too far uphill, by a mean 1.6 to 1.9 eV a molecule (47% to 57% of the mean size). Their spread doesn't show this error, and how it's shared among the steps is unknown.", "A random 75 early fragments were searched again, about three times as hard and from another seed. In rev-vdW-DF2 that found a state over 0.1 eV lower (3% of a mean formation energy) in 6 of them, by at most 0.8 eV. The larger ones among them had had about 50 to 65 starts on PET-MAD, where later ones have 112."], "first_starts_that_became_something_else_on_PET-MAD": {"Ni(cyclo[C(CHCH3)CCHCHCH])* + H*": 1}, "formation_energy_eV": {"reaction": "Ni(solid) + 7 CH4(g) → Ni(cyclo[C(CHCH3)CHCHCHCH])* + 10 H2(g)", "rev-vdW-DF2": 5.1, "r²SCAN+rVV10": 5.89, "optB88-vdW": 5.15, "RPBE": 7.35, "range": "2.25 eV, 38% of their mean size (0.79 eV without RPBE)", "signs": "agree"}, "in_rev-vdW-DF2": {"bonded": "Ni to 4 Ni and 3 Si; C to 1 Ni (×4)", "bonds_to_the_slab_Å": {"Ni1–Si(s)": [2.28, 2.32, 2.85], "Ni1–Ni(s)": [2.42, 2.64, 2.69, 2.72], "C6–Ni(s)": [2.04], "C8–Ni(s)": [2.14], "C9–Ni(s)": [2.12], "C11–Ni(s)": [2.12]}, "own_bonds_Å": {"C2–C6": 1.51, "C6–C8": 1.41, "C8–C9": 1.48, "C9–C11": 1.41, "Ni1–C13": 2.1, "C11–C13": 1.49, "Ni1–C15": 2.07, "C8–C15": 1.49, "C13–C15": 1.41}, "bader_charge_e": -0.3, "bader_charges_e": {"Ni1": 0.03, "C2": 0.03, "C6": -0.09, "C8": -0.08, "C9": -0.11, "C11": -0.11, "C13": -0.11, "C15": -0.12}, "work_function_eV": {"clean": 4.95, "with_it": 4.18}, "d_band_centre_of_the_bonded_atoms_when_clean_eV": -1.58, "largest_move_of_a_slab_atom_Å": 0.32, "wavenumbers_cm-1": "76 101 105 162 179 186 190 209 239 283 308 373 395 438 570 618 640 708 719 758 785 833 846 866 936 960 1003 1020 1040 1061 1161 1231 1267 1308 1343 1354 1395 1416 1427 1470 2902 2958 3004 3021 3083 3088 3096 3106", "poses_and_their_eV_above_it_on_the_structures_mesh": [["Ni to 4 Ni and 2 Si; C to 1 Ni (×4)", -0.01], ["Ni to 4 Ni and 3 Si; C to 1 Ni (×4)", 0.0], ["Ni to 4 Ni and 2 Si; C to 1 Ni (×4)", 0.03], ["Ni to 3 Ni and 2 Si; C to 1 Ni (×4)", 0.37]], "structure_Å": "Ni1 0.00 0.00 0.43; C2 -0.56 4.07 2.70; H3 -0.55 3.99 3.81; H4 -1.37 3.43 2.32; H5 -0.81 5.11 2.45; C6 0.78 3.69 2.13; H7 1.59 4.40 2.31; C8 1.18 2.35 1.93; C9 2.58 1.87 1.90; H10 3.41 2.53 2.14; C11 2.58 0.46 2.04; H12 3.42 -0.13 2.40; C13 1.17 0.01 2.17; H14 0.91 -0.95 2.63; C15 0.33 1.14 2.12; H16 -0.67 1.20 2.55; Ni(s) -0.36 -0.34 -1.94; Ni(s) 1.32 1.46 -1.45; Si(s) -1.92 -1.98 -0.32; Si(s) -0.86 1.85 -0.68; Si(s) 1.86 -0.72 -0.69; Ni(s) -2.45 0.18 -0.66; Ni(s) 0.27 -2.39 -0.65; Ni(s) 0.78 3.39 0.11; Ni(s) 3.27 0.98 0.10"}, "run_times": ["a search for a fragment's poses with the learned potential PET-MAD (88 atoms): 940 s on 16 vCPUs (AMD EPYC).", "relaxations with a learned potential, and not DFT (88 atoms): 27 s on one shared H100.", "rev-vdW-DF2 relaxation of a slab, 5 runs (72 to 88 atoms): 23 to 176 s each on 16 vCPUs (AMD EPYC).", "rev-vdW-DF2 single point on a slab, with a search for lower electronic states, 4 runs (72 to 88 atoms): 17 to 361 s each on 16 vCPUs (AMD EPYC).", "r²SCAN+rVV10 single point on a slab, with a search for lower electronic states, 2 runs (72 to 88 atoms): 100 to 231 s each on 16 vCPUs (AMD EPYC, Intel Xeon).", "optB88-vdW single point on a slab, with a search for lower electronic states, 2 runs (72 to 88 atoms): 37 to 57 s each on 16 vCPUs (AMD EPYC).", "RPBE single point on a slab, with a search for lower electronic states, 2 runs (72 to 88 atoms): 30 to 55 s each on 16 vCPUs (AMD EPYC).", "rev-vdW-DF2 force constants of an adsorbate by finite differences in the DFT code, 3 runs (88 atoms): 440 to 488 s each on 16 vCPUs (AMD EPYC)."]}